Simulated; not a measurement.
{"formula": "Zr3CoB7", "space_group": "Cmcm", "property": "plasma frequency and Fermi velocity", "method": {"name": "r²SCAN", "program": "The DFT code and BoltzTraP2 26.3.1", "known_error": "In our tests on 28 metals, its plasma frequencies missed the measured ones by 13% in the median and were mostly too high, most of all in the magnets Fe and FeSn, at 1.7 and 2.6 times the measured."}, "notes": ["BoltzTraP2 interpolated the bands from 3198 irreducible k-points. The sums over the Fermi surface are at 300 K, without spin–orbit coupling. The plasma frequency is Drude's, unscreened. All electrons are taken to have one mean free path λ, which isn't calculated. Correlations that make electrons heavier are left out.", "The remaining notes are on the crystal's structure and ground state.", "r²SCAN puts the magnetic metals Cr, Fe and Co too low in energy beside many of their compounds, so one that has been made can seem unstable, most of all where that element is among its competing phases."], "structure": {"cell": {"a": 3.268, "b": 14.856, "c": 9.012}, "sites": [["Zr", "4c", 0, 0.2464, 0.25], ["Zr", "8f", 0, 0.1059, 0.5551], ["Co", "4c", 0, 0.0509, 0.25], ["B", "4c", 0, 0.4454, 0.25], ["B", "8f", 0, 0.2738, 0.5328], ["B", "8f", 0, 0.3687, 0.6516], ["B", "8f", 0, 0.4829, 0.5933]], "relaxed_in": "r²SCAN", "starting_structure": "a calculated one from the Alexandria database"}, "values": {"plasma_frequency_eV": 3.14, "rms_fermi_velocity_1e5_m_per_s": 3.65, "resistivity_times_mean_free_path_1e-16_ohm_m2": 19.4, "lowest_plasma_frequency_eV": 2.87, "highest_plasma_frequency_eV": 3.49, "resistivity_times_mean_free_path_along_best_axis_1e-16_ohm_m2": 16.3, "resistivity_times_mean_free_path_along_worst_axis_1e-16_ohm_m2": 24.2}, "ground_state": {"method": "r²SCAN", "program": "dft", "energy_above_hull_meV_per_atom": 84, "magnetic_order": "none"}, "notes_on_the_results": {"notes": ["The plasma frequency is 3.49 eV along a, 3.02 along b and 2.87 along c, with a root mean square of 3.14. On their own k-mesh, these sums have 0.28 states per eV and atom at the Fermi level.", "The resistivity times λ is 16.3 × 10⁻¹⁶ Ω m² along a, 19.3 along b and 24.2 along c, with a harmonic mean of 19.4."]}, "run_times": {"this_property": ["r²SCAN single point with band energies, 11 runs (22 atoms, 240 k-points): from 16 s (bands at 320 k-points) to 66 s (bands at 1,066 k-points) on 16 vCPUs, summing to 6.0 min.", "BoltzTraP2, band interpolation and Boltzmann transport, 4 runs (22 atoms, 6 bands): from 3 s (88 irreducible k-points) to 11 s (1,150 irreducible k-points) on 4 vCPUs (AMD EPYC), summing to 21 s.", "BoltzTraP2, band interpolation and Boltzmann transport (22 atoms, 6 bands, 3,198 irreducible k-points): 31 s on 32 vCPUs (AMD EPYC).", "Together these used 1.9 vCPU-hours."]}}